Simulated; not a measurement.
{"formula": "ZnSn2F6", "space_group": "C2/m", "property": "Bader charges", "method": {"name": "r²SCAN+rVV10, with Bader's analysis of the density", "program": "our DFT code", "known_error": "In our tests on over 100 crystals, our DFT code's and VASP's mean charges of an element differed by 0.01 e in the median, and by about 0.3 e at most, in perchlorates, where our DFT code's match a calculation with all the electrons."}, "notes": ["A Bader charge is not an oxidation state: in a salt it's usually smaller, and in an alloy it also counts how the atoms share the space.", "Our own script averages the atoms' charges, and gives any maximum of the density on a bond between two like atoms of a non-metal or metalloid to those atoms.", "The values leave out spin–orbit coupling.", "The remaining notes are on the crystal's structure and ground state.", "The gap of a halide in r²SCAN+rVV10 is typically 25 to 35% too narrow, by our tests."], "values": {"mean_charges_e": {"Zn": 1.5, "Sn": 1.63, "F": -0.79}, "mean_basin_volumes_Å3": {"Zn": 9.1, "Sn": 20.0, "F": 13.3}}, "structure": {"cell": {"a": 9.542, "b": 3.394, "c": 8.16, "beta": 102.99}, "sites": [["Zn", "2a", 0, 0, 0], ["Sn", "4i", 0.2133, 0, 0.6952], ["F", "4i", 0.1254, 0, 0.2323], ["F", "4i", 0.3522, 0, 0.5163], ["F", "4i", 0.3814, 0, 0.0386]], "relaxed_in": "r²SCAN+rVV10", "starting_structure": "a calculated one from the Alexandria database"}, "ground_state": {"method": "r²SCAN+rVV10", "program": "our DFT code", "energy_above_hull_meV_per_atom": 104, "magnetic_order": "none"}, "notes_on_the_results": {"notes": ["The remaining notes are on the crystal's structure and ground state.", "Another structure of this formula, one from Alexandria in space group P2_1/c, lies 67 meV per atom below the crystal."]}, "run_times": {"this_property": ["Our DFT code, r²SCAN+rVV10 single point with Bader charges (9 atoms, 384 k-points): 6 s on 16 vCPUs (AMD EPYC)."]}}